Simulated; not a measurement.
{"formula": "Pu3Ga", "space_group": "Pm-3m", "property": "orbital make-up of the electronic states", "method": {"name": "r²SCAN, with Löwdin's projections of the states", "program": "our DFT code", "known_error": "In our tests on 61 crystals, our DFT code and VASP agreed within 0.05 eV on a centre and 1 point on a share nine times in ten, but another choice of orbitals often changes a share by 10 to 60% of itself, and typically moves a centre by 0.1 eV, or by 0.3 for an early metal's d and 0.7 for a metal's p."}, "notes": ["Our DFT code projects the states on free atoms' orbitals, made orthogonal by Löwdin's method, and our own script averages over energy, so counts and shares are approximate.", "A shell's centre is the mean energy of the middle 80% of its filled states, over all its element's atoms, and its marks are the means around their 10% and 90% points. Its count includes its share of the bonds, so a formally empty shell has one too.", "Energies are from the Fermi level, and states are counted down to −12 eV, or −17 for Pu 6d, Ga 4s and Ga 4p. A shell may have gaps between its marks, so its centre is a mean and needn't be a level. Weight in a distant band can pull a mark far out, and the centre too.", "In reality the 5f states of Pu are much changed by spin–orbit coupling and by correlation, which are left out, so their figures are only a rough guide.", "Densities of states are of both spins, and are converged to about 5%, except beside narrow peaks and in dips. Those at the Fermi level are averaged over about 0.1 eV, so beside a steep edge they take in its tail.", "The rest of the states lies in shells that aren't named, such as most elements' outer s, or in no orbital, as between the atoms. Most metals' empty p shells aren't projected on, so their neighbours' counts and shares take in part of that weight.", "The d shell of Pu is wide enough to take in part of the neighbours' states, so its weight in the filled states and at the Fermi level can be too high.", "The remaining notes are on the crystal's structure and ground state.", "A partly filled 5f shell has several states in r²SCAN, and a calculation can end in one that is up to 0.1 eV per atom above the lowest, with another gap and another ranking of the magnetic orders. In our tests, r²SCAN's volumes for metals with moments on plutonium ran from 6% too small to 10% too large.", "The ground state's moments on plutonium are the spins alone, without the orbital moments that spin–orbit coupling brings. The real moments on plutonium, and their order, may be quite different, and in many such metals they vanish.", "DFT can miss strong correlation in the 5f bands of plutonium, so the real states at the Fermi level may be quite different.", "r²SCAN can give a metal moments that are too large, or that the real one lacks, and can choose the wrong order."], "caution": "The crystal's structure or ground state is in some doubt; see the notes after the results.", "values": {"filled_shells": {"Pu 6d": {"electrons_per_atom": 2.2, "centre_eV": -1.72, "lower_mark_eV": -4.8, "upper_mark_eV": -0.4}, "Pu 5f": {"electrons_per_atom": 5.4, "centre_eV": -1.03, "lower_mark_eV": -1.8, "upper_mark_eV": -0.4}, "Ga 4s": {"electrons_per_atom": 0.9, "centre_eV": -5.87, "lower_mark_eV": -6.5, "upper_mark_eV": -3.9}, "Ga 4p": {"electrons_per_atom": 1.8, "centre_eV": -1.33, "lower_mark_eV": -2.8, "upper_mark_eV": -0.3}}, "states_at_the_fermi_level_per_eV_per_atom": 0.62, "mean_states_per_eV_per_atom_in_ranges_from_the_fermi_level": {"−1.5 to 0 eV": 2.96, "−0.3 to 0 eV": 1.43, "0 to 0.3 eV": 0.43, "0 to 1.5 eV": 1.42}, "shares_at_the_fermi_level_percent": {"Pu 5f": 53, "Pu 6d": 32, "Ga 4p": 9, "the rest": 6}, "states_at_the_fermi_level_per_eV_per_atom_of_its_element": {"Pu 6d": 0.26, "Pu 5f": 0.44, "Ga 4s": 0.004, "Ga 4p": 0.23}}, "structure": {"cell": {"a": 4.613}, "sites": [["Pu", "3c", 0, 0.5, 0.5], ["Ga", "1a", 0, 0, 0]], "relaxed_in": "r²SCAN", "starting_structure": "a measured one from the Crystallography Open Database"}, "ground_state": {"method": "r²SCAN", "program": "our DFT code", "energy_above_hull_meV_per_atom": 0, "magnetic_order": "ferromagnetic"}, "notes_on_the_results": {"notes": ["Within 1.5 eV of the Fermi level the density of states, per eV and atom and averaged over about 0.1 eV, is highest (5.10) at −0.95 eV. It stays above half of that from −1.48 to −0.48 eV. Within 1.5 eV of the Fermi level it is lowest (0.42) at +0.15 eV.", "The remaining notes are on the crystal's structure and ground state.", "Its volume ends 7% larger than in the measured structure from which it began, which is beyond the usual error.", "Learned potentials relaxed some other structures of this formula and put them higher, and DFT didn't calculate them, so one may still be lower.", "Spin–orbit coupling takes the ground state's density of states at the Fermi level from 0.62 to 0.95 per eV per atom. So large a change may come from a sharp peak, and is then unreliable."]}, "run_times": {"this_property": ["Our DFT code, r²SCAN single point with density of states (4 atoms, 8×8×8 k-mesh, 14×14×14 k-mesh for the density of states, spin-polarised): 20 s on 4 vCPUs (AMD EPYC)."]}}